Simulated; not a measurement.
{"formula": "FeO", "space_group": "C2/c", "property": "infrared spectrum", "method": {"name": "r²SCAN+U (U = 2.5 eV on Fe), from the harmonic vibrations at Γ and the Born charges, with those charges from Berry phases, and with the electronic permittivity in HSE06", "program": "dft", "known_error": "In our tests of r²SCAN on 200 measured infrared and Raman lines of 41 crystals, half of the frequencies were within 1.6% and nine in ten within 7%, soft ones worst, but no intensity was compared with a measurement; none of those tests was on a magnet."}, "notes": ["In our tests HSE06's electronic permittivity was 5% below the measured one in MnO, and 7 to 25% below PBEsol+U's in four oxides.", "Only a few kinds of bond are examined in naming a mode's motion, so it may also stretch others.", "The magnetic order has less symmetry than the atoms, and the modes are averaged over its domains, so any splitting that it causes is left out.", "The lines are at their harmonic, transverse frequencies. Stability away from Γ wasn't calculated. Intensities are areas, averaged over directions and for a mole of the formula as it's written. A relative one has the largest as 100, and is null where symmetry forbids the line. Brackets give the direction of the field that is absorbed. Only the main shares of the kinetic energy are given.", "The remaining notes are on the crystal's structure and ground state.", "In our tests on oxides, the gap in r²SCAN with a U missed measured ones by 0.5 eV on average, and was about as often too wide as too narrow.", "r²SCAN+U can choose the wrong magnetic order, or give one to a crystal that really has none.", "With a U, an order of the d orbitals can distort a crystal far more than it really does."], "caution": "Some of these results are doubtful; see the notes after them.", "values": {"infrared_active_lines": 6, "strongest_line_cm-1": 372, "its_intensity_km_per_mol": 438, "total_intensity_km_per_mol": 1276, "highest_polar_longitudinal_frequency_cm-1": 601, "lines": [{"frequency_cm-1": 148, "symmetry": "Bu (⊥ b)", "relative_intensity": 2, "raman_active": false, "kinetic_energy": "Fe 97%"}, {"frequency_cm-1": 153, "symmetry": "Au (∥ b)", "relative_intensity": 1, "raman_active": false, "kinetic_energy": "Fe 98%"}, {"frequency_cm-1": 267, "symmetry": "Bg", "relative_intensity": null, "raman_active": true, "kinetic_energy": "O 100%"}, {"frequency_cm-1": 269, "symmetry": "Bu (⊥ b)", "relative_intensity": 84, "raman_active": false, "kinetic_energy": "O 78%, Fe 22%", "motion": "stretches Fe–O"}, {"frequency_cm-1": 284, "symmetry": "Au (∥ b)", "relative_intensity": 21, "raman_active": false, "kinetic_energy": "Fe 81%, O 19%"}, {"frequency_cm-1": 302, "symmetry": "Ag", "relative_intensity": null, "raman_active": true, "kinetic_energy": "O 100%"}, {"frequency_cm-1": 357, "symmetry": "Au (∥ b)", "relative_intensity": 83, "raman_active": false, "kinetic_energy": "O 57%, Fe 43%"}, {"frequency_cm-1": 372, "symmetry": "Bu (⊥ b)", "relative_intensity": 100, "raman_active": false, "kinetic_energy": "O 75%, Fe 25%", "motion": "stretches Fe–O"}, {"frequency_cm-1": 522, "symmetry": "Bg", "relative_intensity": null, "raman_active": true, "kinetic_energy": "O 100%"}]}, "measured": ["The measured highest zone-centre phonon that isn't an LO mode is 320 cm⁻¹, at room temperature, by inelastic neutron scattering, for the crystal whose published structure has space group Fm-3m (quoted by Schrettle et al., arXiv:1203.1201, 2012).", "A measured frequency includes anharmonicity, which a harmonic one leaves out, and a mode that the measurement doesn't see can lie higher.", "Measured on FeO (rocksalt, Fm-3m): zone-centre LO phonon 16 THz (nonstoichiometric Fe1-xO, infrared).", "Measured on FeO (rock salt, Fm-3m): zone-centre LO phonon 526.6 cm⁻¹ (298 K, nonstoichiometric Fe(1-x)O, phonon dispersion spectrum)."], "structure": {"cell": {"a": 5.416, "b": 3.06, "c": 5.362, "beta": 112.07}, "sites": [["Fe", "4c", 0.25, 0.25, 0], ["O", "4e", 0, 0.2037, 0.25]], "relaxed_in": "r²SCAN+U (U = 2.5 eV on Fe)", "starting_structure": "a calculated one from the Materials Project"}, "ground_state": {"method": "r²SCAN+U", "program": "dft", "energy_above_hull_meV_per_atom": 10, "magnetic_order": "antiferromagnetic"}, "notes_on_the_results": {"notes": ["By symmetry, the optical modes are Ag + 2Bg, seen in Raman spectra alone; and 3Au + 3Bu, seen in infrared spectra alone.", "The second strongest line, at 269 cm⁻¹, is 84% as strong as the strongest, so a small error could make them change places.", "The Born charges, as means over directions and each element's atoms, are 2.32 for Fe and −2.32 for O.", "The remaining notes are on the crystal's structure and ground state.", "The crystal's relaxation began in space group C2/m with 4 atoms in the primitive cell, and didn't keep that symmetry.", "The lowest calculated mixture of competing phases rests on the fitted energy of Fe, with which that metal's compounds are usually off by 0.1 eV for each of its atoms, and seldom by over 0.3. Alloys and other metal-rich compounds of Fe are left out in r²SCAN+U, and one of them might lower the mixture."]}, "run_times": {"this_property": ["r²SCAN+U finite-difference Γ-point phonons with their ground state (8 atoms, 180 k-points, spin-polarised): 7.6 min on 16 vCPUs (AMD EPYC).", "r²SCAN+U single point with Berry-phase polarisation, 13 runs (8 atoms, 360 k-points, spin-polarised): 56 s to 2.7 min each on 16 vCPUs (AMD EPYC), summing to 17 min.", "HSE06 single point (8 atoms, 54 k-points, spin-polarised): 5.0 min on 16 vCPUs (AMD EPYC).", "HSE06 DFPT permittivity and Born charges with their ground state (8 atoms, 54 k-points, spin-polarised): 20 min on 16 vCPUs (AMD EPYC).", "Together these used 13 vCPU-hours."]}}